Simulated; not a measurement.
{"formula": "Sc2Ni3PtSi4", "space_group": "P-4m2", "property": "plasma frequency and Fermi velocity", "method": {"name": "r²SCAN", "program": "The DFT code and BoltzTraP2 26.3.1", "known_error": "In our tests on 28 metals, its plasma frequencies missed the measured ones by 13% in the median and were mostly too high, most of all in the magnets Fe and FeSn, at 1.7 and 2.6 times the measured."}, "notes": ["BoltzTraP2 interpolated the bands from 3159 irreducible k-points. The sums over the Fermi surface are at 300 K, without spin–orbit coupling. The plasma frequency is Drude's, unscreened. All electrons are taken to have one mean free path λ, which isn't calculated. Correlations that make electrons heavier are left out.", "These are the figures of the magnetic order that is given, and can change much with that order.", "The remaining notes are on the crystal's structure and ground state.", "r²SCAN can give a metal moments that are too large, or that the real one lacks, and can choose the wrong order."], "caution": "The crystal's structure or ground state is in some doubt; see the notes after the results.", "structure": {"cell": {"a": 3.836, "c": 9.631}, "sites": [["Sc", "2g", 0, 0.5, 0.2601], ["Ni", "1a", 0, 0, 0], ["Ni", "2g", 0, 0.5, 0.6254], ["Pt", "1b", 0.5, 0.5, 0], ["Si", "1c", 0.5, 0.5, 0.5], ["Si", "1d", 0, 0, 0.5], ["Si", "2g", 0, 0.5, 0.8534]], "relaxed_in": "r²SCAN", "starting_structure": "a calculated one from the Alexandria database"}, "values": {"plasma_frequency_eV": 3.96, "rms_fermi_velocity_1e5_m_per_s": 4.87, "resistivity_times_mean_free_path_1e-16_ohm_m2": 16.8, "lowest_plasma_frequency_eV": 3.82, "highest_plasma_frequency_eV": 4.03, "resistivity_times_mean_free_path_along_best_axis_1e-16_ohm_m2": 15.5, "resistivity_times_mean_free_path_along_worst_axis_1e-16_ohm_m2": 19.9}, "ground_state": {"method": "r²SCAN", "program": "dft", "energy_above_hull_meV_per_atom": 5, "magnetic_order": "antiferromagnetic", "kind_of_order_is_decided_in_this_method": false}, "notes_on_the_results": {"notes": ["The plasma frequency is 4.03 eV in the ab plane and 3.82 along c, with a root mean square of 3.96. On their own k-mesh, these sums have 0.36 states per eV and atom at the Fermi level.", "The resistivity times λ is 15.5 × 10⁻¹⁶ Ω m² in the ab plane and 19.9 along c, with a harmonic mean of 16.8.", "The remaining notes are on the crystal's structure and ground state.", "The magnetic order is undecided, since the lowest states are too close to rank with confidence."]}, "run_times": {"this_property": ["r²SCAN single point with band energies, 21 runs (20 atoms, 400 k-points, spin-polarised): from 38 s (bands at 30 k-points) to 3.1 min (bands at 394 k-points) on 16 vCPUs (AMD EPYC), summing to 43 min.", "BoltzTraP2, band interpolation and Boltzmann transport, 6 runs (20 atoms): from 5 s (14 bands, 30 irreducible k-points) to 2.1 min (14 bands, 3,159 irreducible k-points) on 4 vCPUs (AMD EPYC), summing to 2.9 min.", "Together these used 12 vCPU-hours."]}}